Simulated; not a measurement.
{"formula": "Sc2Fe3Co", "space_group": "P6_3/mmc", "property": "electric field gradients and quadrupole couplings", "method": {"name": "r²SCAN", "program": "dft", "known_error": "In our tests on 74 crystals, none a known magnet or with a U, 83 quadrupole couplings lay typically 10% from the measured ones, but small ones can be far off, and in four salts with nearly degenerate d orbitals Fe's Mössbauer splittings were mostly 1.6 to 3 times too large."}, "notes": ["The gradients are for atoms at rest. Vzz is the tensor's principal value of largest size. A coupling is the size of eQVzz/h, for the isotope's tabulated quadrupole moment Q (Stone, IAEA, INDC(NDS)-0833, 2021).", "The gradients are those of the magnetic state, whose order, uneven filling of the orbitals or slight distortion can give a site a gradient or an asymmetry that the structure's symmetry forbids. Where it makes a site's atoms differ, the largest is given. An NQR line leaves out the hyperfine field of that order, which would split it.", "The remaining notes are on the crystal's structure and ground state.", "r²SCAN puts the magnetic metals Cr, Fe and Co too low in energy beside many of their compounds, so one that has been made can seem unstable, most of all where that element is among its competing phases.", "r²SCAN can give a metal moments that are too large, or that the real one lacks, and can choose the wrong order."], "caution": "Some of these results are doubtful; see the notes after them.", "structure": {"cell": {"a": 4.997, "c": 8.067}, "sites": [["Sc", "4f", "1/3", "2/3", 0.062], ["Fe", "6h", 0.8329, 0.6658, 0.25], ["Co", "2a", 0, 0, 0]], "relaxed_in": "r²SCAN", "starting_structure": "a calculated one from the Alexandria database"}, "values": {"sites": {"Sc": {"Vzz_1e21_V_per_m2": -0.74, "asymmetry": 0.0, "Vzz_axis": "along c (towards a neighbouring Sc)", "isotope": "45Sc", "quadrupole_coupling_size_MHz": 3.94, "highest_NQR_line_MHz": 0.843}, "Fe": {"Vzz_1e21_V_per_m2": -6.09, "asymmetry": 0.06}, "Co": {"Vzz_1e21_V_per_m2": -5.93, "asymmetry": 0.0, "isotope": "59Co", "quadrupole_coupling_size_MHz": 60.2, "highest_NQR_line_MHz": 12.9}}}, "ground_state": {"method": "r²SCAN", "program": "dft", "energy_above_hull_meV_per_atom": 22, "magnetic_order": "ferrimagnetic"}, "notes_on_the_results": {"notes": ["At Fe and Co, a coarser mesh of k-points may change the gradient by up to a quarter, or by 0.04 × 10²¹ V/m² where it is small.", "The remaining notes are on the crystal's structure and ground state.", "The crystal lies 22 meV per atom above another structure of this formula, one from Alexandria in space group R-3m."]}, "run_times": {"this_property": ["r²SCAN single point with electric field gradients, 2 runs (12 atoms, spin-polarised): 21 s (600 k-points) and 32 s (1,352 k-points) on 16 vCPUs (AMD EPYC)."]}}